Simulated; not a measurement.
{"material": "amorphous SiO₂/largely crystalline HfO₂ with an oxide layer of 50% Mg and 50% W, at 3.6×10¹⁴ cations/cm²", "family": "thinner and thicker dipole layers between amorphous silica and largely crystalline hafnia", "design": {"dopant": "Mg", "codopant": "W", "share": 50, "cations": 4}, "added_cations_1e14_per_cm2": {"Mg": 1.81, "W": 1.81}, "method": "Learned potentials made this structure. NEP89 quenched the two films, and PET-MAD relaxed them, and then, with every mass set to 25 u, melted the middle of the stack at 5000 K, held it at 3200 K for 4.5 ps, cooled it to 1400 K in 9 ps and then to 100 K, and relaxed it. r²SCAN at 500 eV (PAW, Γ point, dipole correction) then relaxed it for up to 12 steps, towards 0.12 eV/Å. Atoms tagged 0 stayed where the potentials put them, and those tagged 2 moved as one body. The undoped stacks' and crystalline oxides' values were calculated beforehand in the DFT code, with the same PAW files. A threshold shift is the vacuum step of a blank, which is the same stack with a layer of HfO₂, less this stack's. The blank's layer has as many cations as this one. What HSE06 adds to the blank is taken from a blank with eight. No cell was tested for whether bonds still join the silica to the hafnia.", "check_against_measurements": "At this dose the method failed its check. With La, Al and Y, mean shifts from the blank were 0.165 V off, where predicting no shift gives 0.166, though the three came out in the measured order. From the stack with no layer, which wasn't the check's zero, they were 0.05 V off. The measured values were interpolated or scaled from other doses, and the other elements and quantities are unchecked at this one. Measured with Mg alone, in other stacks: −0.2 V (Ritzenthaler et al., ICICDT 2015) and −0.5 V (Sato et al., VLSI Symposium 2008), both at unknown doses. No measured shift was compared for W.", "limits": "There is no silicon channel, gate metal or fixed charge, and the layer was put at the interface by hand. The potentials have no explicit long-range electrostatics. PET-MAD's energies favour large dipoles more than r²SCAN's do, so it probably exaggerates differences between layers. The slab's free faces can set its gap. The melt's height is fixed by an assumed volume for each oxide, which the added thickness mostly repeats.", "note": "This is one small glass. Its step scatters from glass to glass by 0.6 to 1.2 V, depending on the layer, so only the mean of many is a prediction. A state's shares are as the DFT code divides it among the atoms, and another division would give other shares.", "zero_of_the_shifts": "The blank only adds HfO₂ to HfO₂, which should shift nothing, yet its vacuum step lies 0.21 ± 0.05 V from that of the stack with no layer, for an unknown cause. So the zero of these shifts is unsure by about that much, and those from the blank were mostly more negative than the measured ones.", "threshold_shift_of_all_cells_V": {"mean": -0.209, "standard_error": 0.069, "cells": 128, "mean_from_the_stack_with_no_layer": 0.004}, "r2SCAN": {"vacuum_step_hafnia_less_silica_eV": -1.362, "slab_gap_eV": 3.319, "highest_filled_state_shares": {"O": 0.94, "Si": 0.0, "Hf": 0.04, "Mg": 0.01, "W": 0.0}, "lowest_empty_state_shares": {"O": 0.4, "Si": 0.02, "Hf": 0.02, "Mg": 0.0, "W": 0.55}, "threshold_shift_V": -1.113, "largest_force_left_eV_per_angstrom": 0.415, "dopants": {"Mg": {"effective_coordination_number": 4.22, "oxygen_bond_angstrom": 2.029, "share_of_its_oxygens_on_Si": 0.22, "share_of_its_oxygens_on_Hf": 0.67}, "W": {"effective_coordination_number": 4.58, "oxygen_bond_angstrom": 1.845, "share_of_its_oxygens_on_Si": 0.3, "share_of_its_oxygens_on_Hf": 0.6}}, "Si_O_Si_bridges": 44, "oxygens_on_one_Si": 8, "O_O_bonds": 0}, "structure_from_the_learned_potentials": {"cell_angstrom": [10.5, 10.5, 28.0], "elements": "O O O O O O Si Si Si O O O Si O Si Si Si Si O O O O O Si O O O Si O O Si O O O Si O O O Si O O Si O O O O O Si Si O Si O O O O O Si O O Si O Si O Si Si Si O O Si O O O O Hf Hf O Hf Hf O O Hf O O O Hf O O O O O O O Hf O Hf O O O O O Hf Hf O O O Hf Hf Hf O Hf O Hf O O O Hf O Hf O O O O O Hf O O O O O Hf O O Hf O Hf O O O Hf O O Hf Hf O Mg O O O O W Mg O O O O W", "tags": "110011000000110100011000011101011011011011000001000010111000010101010111122221121222212121222121212221222112111121121212212111122212111111112212111111111111", "positions_angstrom": [[0.932, 5.141, 12.232], [8.969, 0.242, 15.072], [2.245, 6.961, 6.032], [9.739, 0.756, 5.245], [2.007, 1.324, 11.216], [7.256, 10.411, 10.168], [4.377, 3.445, 6.813], [8.325, 4.834, 6.593], [2.793, 5.748, 6.96], [3.972, 4.904, 6.181], [1.731, 2.239, 8.883], [9.006, 8.667, 5.573], [8.04, 10.265, 13.865], [6.722, 0.685, 13.566], [6.05, 4.673, 8.821], [8.407, 0.767, 10.997], [5.438, 9.182, 6.649], [8.047, 7.608, 6.37], [8.058, 1.578, 7.016], [6.149, 4.248, 12.259], [3.075, 5.327, 10.634], [2.16, 9.079, 7.782], [0.265, 2.458, 6.822], [9.608, 6.411, 8.604], [4.755, 3.789, 8.373], [7.1, 4.004, 9.859], [0.168, 8.159, 13.487], [3.458, 0.61, 11.568], [3.973, 8.956, 5.974], [8.785, 4.442, 11.961], [6.451, 1.424, 6.893], [7.711, 2.131, 11.496], [3.563, 4.355, 13.038], [10.213, 9.863, 7.452], [10.19, 4.765, 11.215], [0.292, 3.439, 10.543], [1.187, 9.284, 5.375], [5.494, 5.993, 9.563], [5.152, 4.311, 13.55], [9.506, 5.06, 7.706], [9.768, 5.941, 10.164], [2.551, 5.271, 12.163], [5.422, 9.258, 8.292], [1.712, 4.614, 7.432], [3.032, 2.526, 6.699], [6.487, 8.022, 6.243], [5.645, 2.652, 6.181], [3.938, 6.419, 9.748], [9.346, 2.083, 6.156], [3.34, 6.514, 8.272], [2.411, 8.58, 6.246], [6.914, 4.845, 7.44], [8.876, 10.346, 12.325], [8.411, 7.38, 7.979], [0.6, 9.31, 9.967], [9.886, 1.116, 10.319], [0.832, 1.953, 10.217], [0.404, 7.352, 8.375], [8.251, 6.157, 5.656], [1.647, 2.975, 7.454], [6.047, 0.08, 6.09], [5.321, 1.364, 14.053], [5.942, 1.275, 8.426], [7.42, 3.721, 11.42], [10.173, 9.781, 5.831], [5.785, 10.481, 9.364], [8.738, 3.546, 5.672], [5.621, 7.442, 12.411], [0.667, 8.96, 8.396], [6.38, 7.167, 16.556], [2.99, 9.652, 12.179], [4.251, 1.304, 12.787], [1.731, 9.286, 15.353], [1.971, 4.466, 21.223], [8.968, 4.46, 21.229], [0.219, 0.325, 20.931], [0.224, 7.05, 22.324], [7.126, 8.227, 18.53], [1.904, 9.154, 18.896], [7.222, 5.576, 20.944], [6.114, 7.533, 14.618], [7.222, 0.326, 20.938], [5.473, 5.906, 22.755], [0.203, 3.047, 20.74], [3.72, 1.797, 22.324], [7.285, 4.564, 17.131], [1.969, 0.657, 22.741], [4.858, 0.664, 15.398], [5.468, 3.094, 22.708], [0.7, 6.367, 18.13], [1.979, 8.35, 22.687], [3.738, 8.299, 20.736], [0.215, 1.798, 22.323], [10.45, 8.976, 16.897], [3.729, 7.052, 22.323], [5.576, 6.923, 18.909], [8.975, 8.347, 22.701], [5.427, 2.956, 14.36], [1.975, 5.91, 22.747], [1.962, 3.097, 22.69], [5.474, 9.712, 21.219], [10.45, 8.094, 18.7], [8.971, 0.652, 22.749], [3.723, 0.326, 20.929], [5.479, 8.348, 22.699], [5.46, 0.365, 17.285], [3.82, 2.909, 18.624], [5.474, 4.461, 21.232], [4.38, 8.484, 14.28], [5.395, 5.522, 17.402], [8.714, 6.974, 18.522], [3.889, 8.149, 18.644], [5.465, 0.652, 22.747], [1.632, 6.491, 15.451], [3.839, 4.114, 16.963], [7.218, 1.798, 22.331], [7.204, 1.626, 16.89], [8.97, 9.711, 21.222], [3.223, 1.281, 17.678], [8.977, 5.904, 22.753], [3.728, 3.048, 20.742], [5.457, 4.276, 19.056], [3.726, 5.574, 20.939], [1.933, 10.302, 17.103], [7.561, 8.725, 14.048], [5.541, 1.771, 18.761], [8.875, 1.727, 18.723], [8.961, 3.095, 22.707], [7.216, 3.045, 20.746], [1.972, 9.716, 21.216], [7.144, 9.639, 17.109], [0.22, 5.573, 20.938], [1.961, 5.135, 17.165], [2.031, 3.983, 18.959], [8.885, 0.395, 17.177], [0.421, 1.058, 17.399], [8.916, 9.498, 19.039], [3.841, 7.785, 10.6], [9.188, 5.372, 17.341], [5.486, 9.506, 19.107], [0.218, 8.297, 20.738], [7.226, 7.052, 22.33], [7.299, 2.915, 18.516], [7.228, 8.296, 20.741], [0.166, 9.266, 11.811], [8.995, 4.273, 19.072], [9.547, 6.822, 15.791], [3.474, 6.533, 17.552], [5.493, 5.58, 14.504], [0.498, 7.859, 15.222], [0.082, 2.784, 18.648], [2.756, 6.774, 12.838], [3.914, 9.369, 17.125], [4.53, 0.275, 10.381], [0.205, 4.127, 16.874], [3.959, 8.076, 12.521]]}, "structure_after_r2SCAN": {"cell_angstrom": [10.5, 10.5, 28.0], "elements": "O O O O O O Si Si Si O O O Si O Si Si Si Si O O O O O Si O O O Si O O Si O O O Si O O O Si O O Si O O O O O Si Si O Si O O O O O Si O O Si O Si O Si Si Si O O Si O O O O Hf Hf O Hf Hf O O Hf O O O Hf O O O O O O O Hf O Hf O O O O O Hf Hf O O O Hf Hf Hf O Hf O Hf O O O Hf O Hf O O O O O Hf O O O O O Hf O O Hf O Hf O O O Hf O O Hf Hf O Mg O O O O W Mg O O O O W", "tags": "110011000000110100011000011101011011011011000001000010111000010101010111122221121222212121222121212221222112111121121212212111122212111111112212111111111111", "positions_angstrom": [[0.895, 5.191, 12.173], [8.493, 0.5, 14.801], [2.245, 6.961, 6.032], [9.739, 0.756, 5.245], [1.806, 1.133, 11.121], [7.14, 10.429, 10.147], [4.377, 3.445, 6.813], [8.325, 4.834, 6.593], [2.793, 5.748, 6.96], [3.972, 4.904, 6.181], [1.731, 2.239, 8.883], [9.006, 8.667, 5.573], [7.729, 10.354, 13.577], [6.294, 0.536, 13.251], [6.05, 4.673, 8.821], [8.289, 0.863, 10.86], [5.438, 9.182, 6.649], [8.047, 7.608, 6.37], [8.058, 1.578, 7.016], [6.111, 4.304, 12.3], [3.035, 5.416, 10.588], [2.16, 9.079, 7.782], [0.265, 2.458, 6.822], [9.608, 6.411, 8.604], [4.755, 3.789, 8.373], [7.094, 4.035, 9.873], [-0.602, 7.669, 12.832], [3.325, 0.566, 11.409], [3.973, 8.956, 5.974], [8.752, 4.46, 11.979], [6.451, 1.424, 6.893], [7.619, 2.178, 11.487], [3.428, 4.285, 12.893], [10.213, 9.863, 7.452], [10.15, 4.765, 11.209], [0.241, 3.413, 10.56], [1.187, 9.284, 5.375], [5.505, 6.005, 9.536], [4.973, 4.255, 13.477], [9.506, 5.06, 7.706], [9.722, 5.931, 10.15], [2.503, 5.34, 12.107], [5.422, 9.258, 8.292], [1.712, 4.614, 7.432], [3.032, 2.526, 6.699], [6.487, 8.022, 6.243], [5.645, 2.652, 6.181], [3.967, 6.475, 9.745], [9.346, 2.083, 6.156], [3.34, 6.514, 8.272], [2.411, 8.58, 6.246], [6.914, 4.845, 7.44], [8.72, 10.43, 12.173], [8.411, 7.38, 7.979], [0.529, 9.342, 9.936], [9.732, 1.173, 10.125], [0.734, 1.927, 10.153], [0.404, 7.352, 8.375], [8.251, 6.157, 5.656], [1.647, 2.975, 7.454], [6.047, 0.08, 6.09], [4.955, 1.348, 13.735], [5.942, 1.275, 8.426], [7.368, 3.778, 11.444], [10.173, 9.781, 5.831], [5.692, 10.485, 9.333], [8.738, 3.546, 5.672], [5.706, 7.258, 12.503], [0.667, 8.96, 8.396], [6.158, 6.524, 16.418], [3.213, 9.67, 12.26], [4.072, 1.59, 12.382], [0.678, 9.032, 14.711], [1.025, 4.173, 20.64], [8.023, 4.167, 20.646], [-0.726, 0.032, 20.348], [-0.721, 6.756, 21.741], [6.268, 7.868, 18.019], [1.005, 8.895, 18.31], [6.277, 5.282, 20.361], [6.371, 7.38, 14.597], [6.277, 0.033, 20.355], [4.528, 5.613, 22.172], [-0.742, 2.753, 20.157], [2.775, 1.504, 21.741], [6.365, 4.014, 16.589], [1.024, 0.364, 22.158], [4.14, 0.552, 14.836], [4.522, 2.801, 22.125], [-0.074, 6.174, 17.584], [1.034, 8.056, 22.104], [2.793, 8.006, 20.152], [-0.73, 1.505, 21.74], [9.424, 8.661, 16.303], [2.784, 6.758, 21.74], [4.616, 6.633, 18.291], [8.029, 8.054, 22.118], [5.243, 2.861, 14.234], [1.03, 5.617, 22.164], [1.017, 2.803, 22.107], [4.529, 9.418, 20.636], [9.591, 7.818, 18.139], [8.025, 0.358, 22.166], [2.778, 0.033, 20.346], [4.534, 8.055, 22.116], [4.566, -0.015, 16.694], [2.888, 2.604, 18.004], [4.528, 4.168, 20.648], [4.527, 8.369, 14.33], [4.521, 5.199, 16.789], [7.939, 6.651, 18.181], [2.957, 7.83, 18.037], [4.52, 0.358, 22.164], [0.55, 6.222, 14.922], [2.891, 3.801, 16.362], [6.273, 1.504, 21.748], [6.317, 1.119, 16.464], [8.024, 9.418, 20.639], [2.339, 0.978, 16.991], [8.032, 5.611, 22.17], [2.783, 2.754, 20.159], [4.507, 3.958, 18.449], [2.781, 5.28, 20.356], [1.039, 10.029, 16.519], [7.548, 8.786, 13.829], [4.565, 1.425, 18.169], [8.004, 1.447, 18.232], [8.016, 2.802, 22.124], [6.271, 2.751, 20.163], [1.027, 9.422, 20.632], [6.285, 9.099, 16.362], [-0.725, 5.279, 20.355], [1.011, 4.848, 16.607], [1.086, 3.674, 18.359], [8.07, 0.074, 16.764], [-0.409, 0.746, 17.047], [7.98, 9.207, 18.479], [3.978, 7.807, 10.649], [8.068, 5.096, 16.848], [4.586, 9.179, 18.489], [-0.727, 8.004, 20.155], [6.281, 6.758, 21.747], [6.349, 2.522, 17.995], [6.283, 8.003, 20.158], [-0.283, 9.132, 11.591], [8.028, 3.985, 18.525], [8.346, 6.585, 15.062], [2.605, 6.227, 16.887], [5.1, 5.495, 14.505], [-0.515, 7.592, 14.606], [-0.839, 2.558, 18.089], [2.781, 6.795, 12.86], [2.966, 9.039, 16.499], [4.347, 0.24, 10.191], [-0.819, 3.961, 16.342], [4.091, 8.038, 12.603]]}, "run_times": ["melt and quench of 2 cells with the learned potential PET-MAD, 64 runs (156 atoms): 2,168 to 6,032 s each on 4 vCPUs (AMD EPYC, Intel Xeon).", "r²SCAN relaxation, 128 runs (156 atoms): 76 to 901 s each on 16 vCPUs (AMD EPYC, Intel Xeon).", "HSE06 single point, 4 runs (156 atoms): 387 to 695 s each on 16 vCPUs (AMD EPYC)."]}